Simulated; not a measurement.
{"formula": "LaAsS", "space_group": "Pnma", "property": "surface energy and work function", "of": {"face": "(1 0 0)", "termination": "S, with La at 0.70 Å beneath it as cut"}, "method": {"name": "r²SCAN on a slab", "program": "dft", "known_error": "In our r²SCAN tests, work functions were 0.2 eV too low on average and up to 0.7 (37 faces of 16 crystals), and five elements' mean surface energies within 21% of measurement; compounds' are untested."}, "notes": ["The surface stress is rough: in our test on one face of a metal, it went from 0.8 to 1.9 N/m with the mesh and the thickness.", "The cut breaks 12.3 La–S (2.98 Å) bonds per nm², for the two new faces together.", "The slab is bare and stoichiometric. A learned potential (PET-OMat) chose its cut and starting positions, from which r²SCAN relaxed it. A reconstruction may have been missed, and no other thickness was tried."], "caution": "Some of these results are doubtful; see the notes after them.", "values": {"surface_energy_J_per_m2": 0.53, "work_function_eV": null, "tensile_surface_stress_averaged_over_directions_N_per_m": 2.2, "outer_atoms_move_out_from_slab_middle_A": {"S": 0.05}}, "structure": {"cell": {"a": 17.784, "b": 3.975, "c": 4.083}, "sites": [["La", "4c", 0.1464, 0.25, 0.2305], ["As", "4c", 0.0025, 0.25, 0.6965], ["S", "4c", 0.3142, 0.25, 0.2335]], "relaxed_in": "r²SCAN", "starting_structure": "a calculated one from the Materials Project", "slab": {"atoms": 12, "thickness_A": 17.8, "surface_cell": {"a": 3.97, "b": 4.08, "gamma": 90.0}}}, "ground_state": {"method": "r²SCAN", "program": "dft", "energy_above_hull_meV_per_atom": 0, "magnetic_order": "none"}, "notes_on_the_results": {"notes": ["The crystal has next to no gap, but the slab has one of 0.49 eV, and its Fermi level is taken at the middle of that. So its levels are unreliable, and aren't given as values.", "The remaining notes are on the crystal's structure and ground state.", "Learned potentials relaxed some other structures of this formula and put them higher, and DFT didn't calculate them, so one may still be lower.", "The ground state's bands, in r²SCAN, touch or overlap only slightly, and that functional can close a real gap."]}, "run_times": {"this_property": ["The learned potential PET-OMat, first guess at the structure, which DFT may not use (12 atoms): 10 s on 4 vCPUs (AMD EPYC).", "The learned potential PET-OMat, screening and relaxations of candidate slabs, 3 runs (at most 128 atoms): from 40 s (1 face) to 3.1 min (12 faces) on 16 vCPUs, summing to 4.7 min.", "r²SCAN relaxation in a fixed cell, 3 runs (cell with vacuum): from 25 s (12 atoms, 90 k-points, 5 steps) to 1.8 min (36 atoms, 30 k-points, 6 steps) on 16 vCPUs (AMD EPYC), summing to 3.5 min.", "r²SCAN single point, 6 runs: from 23 s (12 atoms, 784 k-points) to 2.0 min (36 atoms, 56 k-points, cell with vacuum) on 16 vCPUs (AMD EPYC), summing to 4.6 min.", "r²SCAN single point with band energies, 2 runs (cell with vacuum): 46 s (12 atoms, 196 k-points, bands at 39 k-points) and 56 s (36 atoms, 42 k-points, bands at 15 k-points) on 16 vCPUs (AMD EPYC).", "Together these used 3.9 vCPU-hours.", "These runs were for 3 cuts of its faces together."]}}